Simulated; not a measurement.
{"formula": "AcMgGeCl", "space_group": "R-3m", "property": "effective masses", "method": {"name": "r²SCAN+rVV10 without spin–orbit coupling or phonons, as the bare bands' conductivity masses, averaged over each edge's carriers at 300 K", "program": "The DFT code and BoltzTraP2 26.3.1", "known_error": "In our tests against HSE06 with spin–orbit coupling, r²SCAN's mean masses were 8% off for the electrons of 12 semiconductors and 13% off for the holes of nine, which were mostly too light."}, "notes": ["A carrier's mass is the harmonic mean over directions.", "The distance to the next band is the least at one k-point, among the states within 0.1 eV of the edge.", "Spin–orbit coupling on its heavy atoms can change the masses markedly.", "Spin–orbit coupling splits a degenerate valence top, and can make the holes' density-of-states mass lighter.", "Coordinates of k are in the reciprocal axes of the conventional cell.", "The remaining notes are on the crystal's structure and ground state.", "The gap in r²SCAN+rVV10 is typically 20 to 30% too narrow, by our tests."], "caution": "The crystal's structure or ground state is in some doubt; see the notes after the results.", "values": {"electron_mass_mₑ": 0.7, "electron_masses_by_direction_mₑ": {"in the ab plane": 0.51, "along c": 2.8}, "electron_density_of_states_mass_mₑ": 1.9, "effective_density_of_conduction_states_at_300_K_per_cm3": 6.7e+19, "conduction_bottom_at": "zone-boundary point k = (0.5, 0, 0.5)", "distance_to_the_next_conduction_band_eV": 0.26, "hole_mass_mₑ": 1.9, "hole_masses_by_direction_mₑ": {"in the ab plane": 1.5, "along c": 4.9}, "hole_density_of_states_mass_mₑ": 4.3, "effective_density_of_valence_states_at_300_K_per_cm3": 2.2e+20, "valence_top_at": "Γ", "distance_to_the_next_valence_band_eV": 0.0}, "structure": {"cell": {"a": 4.611, "c": 36.011}, "sites": [["Ac", "6c", 0, 0, 0.098], ["Mg", "6c", 0, 0, 0.308], ["Ge", "6c", 0, 0, 0.3846], ["Cl", "6c", 0, 0, 0.1936]], "relaxed_in": "r²SCAN+rVV10", "starting_structure": "a calculated one from the Alexandria database"}, "ground_state": {"method": "r²SCAN+rVV10", "program": "dft", "energy_above_hull_meV_per_atom": 8, "magnetic_order": "none"}, "notes_on_the_results": {"notes": ["Two bands meet at the valence top, to within 5 meV.", "The remaining notes are on the crystal's structure and ground state.", "The crystal's strongest bonds, judged by their lengths, formed layers before its relaxation, and now form a three-dimensional network."]}, "run_times": {"this_property": ["r²SCAN+rVV10 single point with band energies, 2 runs (8 atoms, 49 k-points): 32 s (bands at 1 k-point) and 39 s (bands at 42 k-points) on 4 vCPUs (Intel Xeon).", "r²SCAN+rVV10 single point with band energies, 5 runs (8 atoms, 49 k-points): from 18 s (bands at 218 k-points) to 32 s (bands at 320 k-points) on 16 vCPUs (Intel Xeon), summing to 2.0 min.", "BoltzTraP2, band interpolation and Boltzmann transport (8 atoms, 6 bands, 732 irreducible k-points): 37 s on 4 vCPUs (AMD EPYC).", "Together these used 40 vCPU-minutes."]}}